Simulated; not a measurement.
{"formula": "Mg2ZnP2", "space_group": "P3m1", "property": "Seebeck coefficient against doping and temperature", "of": {"carriers": "holes"}, "method": {"name": "Boltzmann equation at a constant relaxation time, on r²SCAN's bands with spin–orbit coupling", "program": "The DFT code and BoltzTraP2 26.3.1", "known_error": "In our only tests with gaps over 1 eV in r²SCAN, on three oxides and TiCoSb, whose gaps reach 2.2 eV, it fell short of all 14 measured coefficients, typically by a third."}, "notes": ["BoltzTraP2 interpolated the bands from 503 k-points that symmetry leaves distinct, and misses further points near the edges by about 2 meV.", "Each mass is that of one parabolic band with as many holes and the same conductivity or Seebeck coefficient.", "The values without an axis are for grains of all orientations side by side.", "While one sign of carrier conducts, the coefficient depends on how the relaxation time changes with energy, and not on its length. The second set of values has scattering in proportion to the density of states, which in doped crystals missed measurements by more, nearly always falling short, and sometimes had the wrong sign.", "Doping only moves the Fermi level in the static crystal's bands, which is crude at 10²¹ per cm³. Phonon drag and polarons are left out, and whether the crystal can be so doped or so heated isn't calculated.", "The remaining notes are on the crystal's structure and ground state.", "The gap in r²SCAN is typically 20 to 30% too narrow, by our tests."], "caution": "Some of these results are doubtful; see the notes after them.", "values": {"net_doping_per_cm3": [1e+18, 1e+19, 1e+20, 1e+21], "seebeck_coefficient_microvolt_per_K": {"300 K": [463, 271, 126, 55], "600 K": [603, 408, 231, 100], "900 K": [681, 487, 297, 137]}, "seebeck_coefficient_with_scattering_by_density_of_states_microvolt_per_K": {"300 K": [389, 197, 43, 34], "600 K": [500, 305, 131, 62], "900 K": [577, 383, 200, 87]}, "seebeck_coefficient_by_axis_microvolt_per_K": {"a": {"300 K": [516, 324, 177, 62], "600 K": [662, 465, 277, 112], "900 K": [721, 527, 332, 149]}, "c": {"300 K": [446, 253, 99, 44], "600 K": [566, 370, 194, 83], "900 K": [644, 448, 260, 117]}}, "conductivity_over_relaxation_time_1e18_per_ohm_m_s": {"300 K": [0.051, 0.5, 4.0, 31], "600 K": [0.039, 0.38, 3.6, 31], "900 K": [0.035, 0.35, 3.4, 31]}, "conductivity_over_relaxation_time_by_axis_1e18_per_ohm_m_s": {"a": {"300 K": [0.018, 0.18, 2.0, 28], "600 K": [0.023, 0.23, 2.4, 29], "900 K": [0.025, 0.25, 2.6, 29]}, "c": {"300 K": [0.12, 1.1, 7.8, 38], "600 K": [0.072, 0.7, 6.0, 37], "900 K": [0.053, 0.53, 4.9, 36]}}, "undoped_seebeck_coefficient_microvolt_per_K": {"900 K": -402}, "undoped_seebeck_coefficient_with_scattering_by_density_of_states_microvolt_per_K": {"900 K": -422}, "undoped_seebeck_coefficient_by_axis_microvolt_per_K": {"a": {"900 K": -556}, "c": {"900 K": -91}}, "undoped_conductivity_over_relaxation_time_1e18_per_ohm_m_s": {"900 K": 0.0029}, "undoped_conductivity_over_relaxation_time_by_axis_1e18_per_ohm_m_s": {"a": {"900 K": 0.003}, "c": {"900 K": 0.0029}}, "undoped_carriers_of_each_sign_per_cm3": {"900 K": 2.4e+16}, "fermi_level_below_the_valence_band_top_eV": {"300 K": [-0.07, -0.01, 0.08, 0.26], "600 K": [-0.22, -0.1, 0.03, 0.24], "900 K": [-0.4, -0.22, -0.03, 0.23]}, "conductivity_mass_in_electron_masses": {"300 K": [0.55, 0.57, 0.71, 0.89], "600 K": [0.72, 0.73, 0.79, 0.89], "900 K": [0.81, 0.82, 0.84, 0.9]}, "seebeck_mass_in_electron_masses": {"300 K": [0.79, 0.81, 1.0, 1.8], "600 K": [1.2, 1.2, 1.3, 1.8], "900 K": [1.5, 1.5, 1.5, 1.8]}, "highest_power_factor_over_relaxation_time_1e10_W_per_m_K2_s": {"300 K": 9.7, "600 K": 32, "900 K": 58}, "doping_at_that_power_factor_per_cm3": {"300 K": 6e+20, "600 K": 9e+20, "900 K": 1e+21}, "seebeck_coefficient_at_that_power_factor_microvolt_per_K": {"300 K": 70, "600 K": 104, "900 K": 137}, "with_a_coefficient_of_at_least_100_microvolt_per_K": {"highest_power_factor_over_relaxation_time_1e10_W_per_m_K2_s": {"300 K": 8.1}, "doping_at_that_power_factor_per_cm3": {"300 K": 2e+20}, "seebeck_coefficient_at_that_power_factor_microvolt_per_K": {"300 K": 101}}, "gap_of_these_bands_eV": 1.36}, "structure": {"cell": {"a": 4.015, "c": 6.551}, "sites": [["Mg", "1a", 0, 0, 0], ["Mg", "1b", "1/3", "2/3", 0.3596], ["Zn", "1c", "2/3", "1/3", 0.7272], ["P", "1a", 0, 0, 0.6099], ["P", "1c", "2/3", "1/3", 0.1335]], "relaxed_in": "r²SCAN", "starting_structure": "a calculated one from the Materials Project"}, "ground_state": {"method": "r²SCAN", "program": "dft", "energy_above_hull_meV_per_atom": 15, "magnetic_order": "none"}, "notes_on_the_results": {"notes": ["The bands have a gap of 1.36 eV, against a gap of 1.37 eV without spin–orbit coupling.", "Within 0.3 eV of their top, the valence bands have maxima at Γ (one valley), at Γ (one valley, 0.08 eV lower) and at Γ (one valley, 0.11 eV lower).", "The undoped values hang on the gap, and the coefficient above all on the assumption that electrons and holes have the same relaxation time. At 900 K they hold only for a perfect crystal, since a real one's defects can outnumber so few carriers. At 300 and 600 K the gap is too wide for the sums to give them.", "The highest power factor is sought among the dopings of 10¹⁷ to 10²¹ per cm³ that give the coefficient the carriers' own sign, and leave the Fermi level within 0.5 eV of the gap. At 900 K it is still rising at one of those limits. At 300 K its coefficient is under 100 μV/K in size, so the carriers' own conduction of heat would leave a poor thermoelectric."]}, "run_times": {"this_property": ["r²SCAN+SOC single point with band energies, 2 runs (5 atoms, 144 k-points): 10 s (bands at 57 k-points) and 14 s (bands at 54 k-points) on 4 vCPUs (AMD EPYC).", "r²SCAN+SOC single point with band energies, 2 runs (5 atoms, 144 k-points): 11 s (bands at 176 k-points) and 17 s (bands at 256 k-points) on 16 vCPUs (AMD EPYC).", "BoltzTraP2, band interpolation and Boltzmann transport (5 atoms, 14 bands, 503 irreducible k-points): 35 s on 4 vCPUs (AMD EPYC).", "BoltzTraP2, band interpolation and search for valleys (5 atoms, 14 bands, 503 irreducible k-points): 32 s on 4 vCPUs (AMD EPYC).", "Together these used 14 vCPU-minutes."]}}